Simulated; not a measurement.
{"formula": "AgInSiS4", "space_group": "I-4", "property": "large polarons", "method": {"name": "r²SCAN, by Fröhlich's model and Feynman's solution of it, from the band masses, the Born charges and the vibrations at Γ", "program": "dft", "known_error": "In our tests on six simple semiconductors and halides, the electrons' coupling lay within 20% of the value that follows from measurements in five (listed by Devreese, arXiv:cond-mat/0004497) and was half of it in CuCl (whose measured phonon we took from memory), and holes, edges of d or f bands and compounds of Pb, Bi or Po weren't tested."}, "notes": ["Spin–orbit coupling is left out. Where an edge is made of the levels of In, other than s levels, it can change that carrier's mass severalfold, and the other values change with the mass.", "Masses are in electron masses, at the polar phonons' energy from each band edge, and α is the Fröhlich coupling. The model leaves out short-range forces, which can trap a carrier whatever its α.", "Here k is in the reciprocal vectors of the cell that is given.", "The remaining notes are on the crystal's structure and ground state.", "r²SCAN puts Cu's and Ag's filled d levels too high, so such a compound's gap is typically 0.6 to 1.1 eV too narrow, and can close."], "values": {"electron_frohlich_coupling": 0.875, "electron_polaron_binding_meV": 25, "electron_polaron_mass_m_e": 0.33, "hole_frohlich_coupling": 1.71, "hole_polaron_binding_meV": 48, "hole_polaron_mass_m_e": 1.5, "mean_longitudinal_polar_phonon_meV": 28}, "structure": {"cell": {"a": 5.912, "c": 9.697}, "sites": [["Ag", "2a", 0, 0, 0], ["In", "2b", 0, 0, 0.5], ["Si", "2c", 0, 0.5, 0.25], ["S", "8g", 0.2177, 0.2729, 0.3575]], "relaxed_in": "r²SCAN", "starting_structure": "a calculated one, made by putting other elements into a structure from the Materials Project or the Crystallography Open Database and relaxing it with the learned potential PET-OMat"}, "ground_state": {"method": "r²SCAN", "program": "dft", "energy_above_hull_meV_per_atom": 2, "magnetic_order": "none"}, "notes_on_the_results": {"notes": ["ε∞ is 5.41 and ε₀ is 8.67, and 1/ε∞ − 1/ε₀, as a mean over directions, is 0.0693. The longitudinal polar modes that screen most lie between 7 and 68 meV. One mean stands for them only roughly.", "Electrons, at Γ: the conductivity mass is 0.29, and α uses ⟨√m⟩² = 0.28. Summed over the polar modes, α is 0.88, and with a mean phonon of 28 meV the length √(ħ/2mω) is 21.8 Å. The polaron is bound by 24.9 meV, and its mass is 0.33.", "Holes, at the zone-boundary point k = (0.5, 0.5, 0): the conductivity mass is 0.99, and α uses ⟨√m⟩² = 1.1. Summed over the polar modes, α is 1.71, and with a mean phonon of 28 meV the length √(ħ/2mω) is 11.5 Å. The polaron is bound by 48.2 meV, and its mass is 1.5. With the band's anisotropy, the coupling adds to the polaron's mass, to first order, as α = 2.03 would in a round band. By direction and band, the masses run from about 0.56 to 4.9 or more, so one mass stands for them only roughly.", "Each band within 0.12 eV of an edge is calculated out to 0.4 Å⁻¹ from it, and interpolated smoothly between the calculated directions. The conductivity mass is from the carriers' mean squared speed in those bands, by Boltzmann's weights. Their kT is set to two fifths of the phonons' energy, so that a parabolic band's current would be carried at that energy.", "For the coupling and the range of masses, a band is taken as a parabola in each direction, which understates α and the polaron's mass where it flattens further out. Where it doesn't reach the phonons' energy, the parabola is fitted where it comes nearest to that, and is rough. In the coupling, a split-off band counts by its Boltzmann factor at 300 K, or is left out if it's over 0.04 eV away and flat in some direction. A polaron's mass is the conductivity mass times the factor that Feynman's whole solution gives for the ellipsoid that best fits its band."]}, "run_times": {"this_property": ["r²SCAN DFPT Γ-point phonons, permittivity and Born charges with their ground state (7 atoms, 5×5×5 k-mesh, further k-points of its own for the field's response): 62 s on 4 vCPUs (Intel Xeon 6975P-C).", "r²SCAN single point with band energies, 2 runs (7 atoms, 4×4×4 k-mesh): 31 s (bands at 49 k-points) and 43 s (bands at 91 k-points) on 4 vCPUs (Intel Xeon).", "Together these used 9.1 vCPU-minutes."]}}